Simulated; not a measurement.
{"formula": "Sc4V2O9", "space_group": "P-3c1", "property": "dielectric response", "method": {"name": "r²SCAN+U (U = 1 eV on V) finite displacements for the vibrations and the Born charges, by forces and Berry phases, and HSE06 perturbation theory for the electronic permittivity, at 0 K, in its magnetic order and averaged over that order's domains", "program": "dft", "known_error": "In our tests of this method on magnetic insulators in which HSE06 gave a value, most of them with a U, the electronic permittivity was typically 5% from the measured one (12 crystals, whose mean errors reached 10%), and the static one typically 7% (15, many measured at room temperature, whose mean errors reached 21%)."}, "notes": ["Perturbation theory here doesn't take r²SCAN with spin, so the electronic permittivity is HSE06's, on the same structure.", "The indices and the reflectance, at normal incidence, hold well below the gap and above the vibrations, and the polarisability is by Clausius and Mossotti's relation. A single permittivity is a mean over directions, and the single index and the reflectance follow from the mean electronic permittivity. The principal indices are listed lowest first, and the birefringence is their spread.", "Tensors have x along a and y in the plane of a and b, and a Born tensor is that of the atom at its site's listed position, with a row for each direction of the field. An element's sites are numbered in the structure's order.", "The listed frequencies are harmonic, at Γ and transverse, with each degenerate set given once. Stability away from Γ wasn't calculated.", "The remaining notes are on the crystal's structure and ground state.", "In our tests on oxides, the gap in r²SCAN with a U missed measured ones by 0.5 eV on average, and was about as often too wide as too narrow.", "r²SCAN+U can choose the wrong magnetic order, or give one to a crystal that really has none."], "caution": "Some of these results are doubtful; see the notes after them.", "structure": {"cell": {"a": 5.242, "c": 14.108}, "sites": [["Sc", "4d", "1/3", "2/3", 0.0251], ["Sc", "4d", "1/3", "2/3", 0.3132], ["V", "4c", 0, 0, 0.1484], ["O", "6f", 0.2909, 0, 0.25], ["O", "12g", 0.0343, 0.3567, 0.9158]], "relaxed_in": "r²SCAN+U (U = 1 eV on V)", "starting_structure": "a calculated one from the Alexandria database"}, "values": {"static_permittivity": 25.1, "electronic_permittivity": 4.42, "ionic_permittivity": 20.7, "refractive_index": 2.1, "principal_refractive_indices": [2.053, 2.125, 2.125], "birefringence": 0.072, "reflectance_below_the_gap": 0.126, "electronic_polarisability_Å3_per_formula_unit": 21.3, "static_permittivity_tensor": [[28.9, 0, 0], [0, 28.9, 0], [0, 0, 17.6]], "electronic_permittivity_tensor": [[4.52, 0, 0], [0, 4.52, 0], [0, 0, 4.21]], "born_charges_e": [{"site": "Sc1", "mean": 4.1, "tensor": [[4.22, 0.06, 0], [-0.06, 4.22, 0], [0, 0, 3.86]]}, {"site": "Sc2", "mean": 3.97, "tensor": [[4.18, 0.15, 0], [-0.15, 4.18, 0], [0, 0, 3.54]]}, {"site": "V", "mean": 3.63, "tensor": [[3.7, 0.16, 0], [-0.16, 3.7, 0], [0, 0, 3.5]]}, {"site": "O1", "mean": -2.38, "tensor": [[-2.47, 0, 0], [0, -2.27, 0.46], [0, 0.75, -2.4]]}, {"site": "O2", "mean": -2.71, "tensor": [[-2.64, 0.03, 0.74], [0.1, -3.05, -0.6], [0.71, -0.42, -2.43]]}], "infrared_active_frequencies_cm-1": [72, 150, 198, 232, 249, 264, 297, 299, 329, 340, 349, 369, 391, 392, 429, 466, 492, 502, 538, 566, 678], "permittivity_that_each_adds": [1.36, 4.94, 0.21, 3.88, 0.05, 0.05, 2.71, 0.32, 0.63, 0.58, 0.03, 1.7, 0.0, 1.08, 1.84, 0.96, 0.34, 0.01, 0.0, 0.01, 0.0], "other_optical_frequencies_cm-1": [86, 161, 178, 188, 200, 211, 219, 253, 257, 271, 285, 286, 307, 311, 316, 318, 357, 359, 374, 380, 396, 411, 412, 417, 431, 481, 491, 506, 530, 532, 540, 591, 601, 659, 673, 691, 700], "highest_polar_longitudinal_frequency_cm-1": 746}, "ground_state": {"method": "r²SCAN+U", "program": "dft", "energy_above_hull_meV_per_atom": 48, "magnetic_order": "antiferromagnetic"}, "notes_on_the_results": {"notes": ["Of the 20.7 that the ions add to the mean permittivity, 4.94 comes from the vibration at 150 cm⁻¹ (kinetic energy 51% Sc and 46% O), 3.88 from that at 232 cm⁻¹ (57% O and 41% Sc) and 2.71 from that at 297 cm⁻¹ (62% O, 24% Sc and 14% V). The lowest vibration that adds 0.1 or more is at 72 cm⁻¹ (46% O, 37% Sc and 17% V), and adds 1.36. The polar vibrations' mean frequency, weighted by what each adds and taken over inverse squares, is 179 cm⁻¹.", "The lowest optical vibration's kinetic energy is 46% O, 37% Sc and 17% V, and the highest one's 77% O and 18% Sc.", "Where the gap without exact exchange is narrow or closed, as it is here, HSE06's electronic permittivity can be far off.", "The structure's symmetry forbids piezoelectricity.", "For comparison, the crystal was relaxed again and calculated wholly in PBEsol, with a U of 2.4 eV on V. Its volume there is 1.3% smaller. Its gap on the k-mesh is then 1.55 eV. That gives a mean electronic permittivity of 5.42 and a static one of 19.2, with the lowest vibration at 103 cm⁻¹. That relaxation, and any run in PBEsol with phonons or Berry phases, count in this record's times, but not in its values."]}, "run_times": {"this_property": ["r²SCAN+U finite-difference Γ-point phonons with their ground state (60 atoms, 24 k-points, spin-polarised): 51 min on 16 vCPUs (AMD EPYC).", "r²SCAN+U single point with Berry-phase polarisation, 46 runs (60 atoms, 48 k-points, spin-polarised): 51 s to 3.6 min each on 16 vCPUs (AMD EPYC), summing to 2.3 h.", "HSE06 single point (60 atoms, 8 k-points, spin-polarised): 30 min on 16 vCPUs (AMD EPYC).", "HSE06 DFPT permittivity and Born charges with their ground state (60 atoms, 8 k-points, further k-points of its own for the field's response, spin-polarised): 15 min on 32 vCPUs (AMD EPYC).", "PBEsol+U single point, 2 runs (60 atoms, 16 k-points, spin-polarised): 36 to 42 s each on 4 vCPUs.", "PBEsol+U single point (60 atoms, 60 k-points, spin-polarised): 47 s on 16 vCPUs (AMD EPYC).", "PBEsol+U search for the lowest filling of the orbitals (60 atoms, 6 k-points, spin-polarised, light settings): 2.4 min on 16 vCPUs (AMD EPYC).", "PBEsol+U relaxation (60 atoms, 16 k-points, spin-polarised, 14 steps): 8.7 min on 4 vCPUs (Intel Xeon Platinum 8488C).", "PBEsol+U single point with band energies (60 atoms, 60 k-points, bands at 57 k-points, spin-polarised): 1.7 min on 16 vCPUs (AMD EPYC).", "PBEsol+U single point with band energies, 2 runs (60 atoms, 60 k-points, spin-polarised): 2.0 min (bands at 8 k-points) and 2.4 min (bands at 24 k-points) on 4 vCPUs (Intel Xeon 6975P-C).", "PBEsol+U DFPT Γ-point phonons, permittivity and Born charges with their ground state (60 atoms, 24 k-points, further k-points of its own for the field's response, spin-polarised): 58 min on 16 vCPUs (AMD EPYC).", "Together these used 83 vCPU-hours."]}}